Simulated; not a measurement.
{"formula": "Bi2O2(TeO3)", "space_group": "Aem2", "property": "point defect", "of": {"defect": "N on O's site", "site": ["O", "8d", 0.4336, 0.1449, 0.2061]}, "method": {"name": "HSE06 supercell at one k-point, with the atoms held where r²SCAN+rVV10 left them after a search in PBEsol, and corrected for its size", "program": "VASP 6.6.1, with our DFT code for the band gap and the permittivities, and pydefect 0.10.1 for the correction", "known_error": "Only two deep acceptors' levels were checked, which were 0.06 and 0.13 eV deeper than measured."}, "notes": ["Only the nearest neighbours are listed, so longer bonds may be left out.", "In such a compound of Bi, HSE06's gap may be too wide as well as too narrow, and the levels' depths err with it.", "The remaining notes are on the crystal's structure and ground state.", "Without spin–orbit coupling, a wide gap in r²SCAN+rVV10 of an oxide of Bi is typically within about 10% of the measured edge of absorption."], "caution": "Some of these results are doubtful; see the notes after them.", "structure": {"cell": {"a": 11.542, "b": 16.442, "c": 5.497}, "sites": [["Bi", "4c", 0.1208, 0.25, 0], ["Bi", "4c", 0.3763, 0.25, 0.4822], ["Bi", "8d", 0.1088, 0.085, 0.4682], ["Te", "8d", 0.3685, 0.0797, 0.9602], ["O", "4a", 0, 0, 0.2671], ["O", "4c", 0.2095, 0.25, 0.3492], ["O", "8d", 0.0186, 0.1606, 0.1884], ["O", "8d", 0.2349, 0.0454, 0.1216], ["O", "8d", 0.2965, 0.1593, 0.7682], ["O", "8d", 0.4336, 0.1449, 0.2061]], "relaxed_in": "r²SCAN+rVV10", "starting_structure": "a measured one from the Crystallography Open Database"}, "values": {"host_band_gap_eV": 3.14, "stable_charges": [1, -1], "transition_levels": [{"charges": "+1/-1", "above_valence_band_eV": 1.2, "below_conduction_band_eV": 1.94}]}, "ground_state": {"method": "r²SCAN+rVV10", "program": "our DFT code", "energy_above_hull_meV_per_atom": 0, "magnetic_order": "none"}, "notes_on_the_results": {"notes": ["Charges from +1 to −1 were calculated, in a supercell of 96 atoms whose images lie 11.5 Å apart. There, at one mean-value k-point, away from Γ, VASP relaxed ten defect structures with PBEsol, and then, with r²SCAN+rVV10, the best at each charge that the defect held. A relaxation stops, often at its first step in the second functional, once it is predicted to gain under 4 meV more in the first or 8 meV in the second, and that gain is counted. One that runs out of steps may have up to 50 meV left. The size correction (after Kumagai and Oba) uses a static permittivity of 17 to 51 by axis. Of three sites it is on the one that is lowest at a charge of −1, by 0.21 and 0.49 eV in PBEsol. Its other charges were started only there, and on another site its levels may differ. Of the six sites that O has, only three were calculated.", "VASP then ran HSE06 on four of the defect's structures and on the perfect cell, with the atoms held. Those are the states that were stable in r²SCAN or might become so, and the hybrid hasn't tested any other charge. The valence-band top is the perfect cell's highest level, moved by r²SCAN's step from its k-point to the true top, and the gap of 3.1 eV is HSE06's by our DFT code. These values leave out spin–orbit coupling, which narrows the ground state's gap by 0.07 eV.", "As the Fermi level rises through the gap, the defect's charge goes from +1 to −1. (+1/−1) lies 1.20 eV above the valence-band top and 1.94 eV below the conduction-band bottom. It takes more than one electron at once (negative U), and there the charge 0 lies 0.36 eV higher.", "Counting from the valence-band top, the study from r²SCAN+rVV10's energies, in the same gap, has (+1/−1) at 1.09 eV.", "At a charge of −1, it has 1 Te at 1.93 Å and 1 Bi at 2.24 Å, where O had 1 Te at 1.88 Å and 1 Bi at 2.39 Å. At a charge of +1, it has 2 Te at 1.92 to 2.04 Å, where O had 1 Te at 1.88 Å and 1 Bi at 2.39 Å (of which 1 Bi is now 2.63 Å away), and lies 0.3 Å off the site, and one O atom has moved 2.2 Å off its site."]}, "run_times": {"this_property": ["Our DFT code, r²SCAN single point (32 atoms, 24 k-points): 40 s on 4 vCPUs (Intel Xeon 6975P-C).", "Our DFT code, r²SCAN single point (32 atoms, 96 k-points): 19 s on 16 vCPUs (AMD EPYC).", "Our DFT code, r²SCAN single point with band energies, 3 runs (32 atoms): from 35 s (48 k-points, bands at 4 k-points) to 1.9 min (24 k-points, bands at 28 k-points) on 4 vCPUs, summing to 3.4 min.", "Our DFT code, HSE06 single point with band energies (32 atoms, 24 k-points, bands at 1 k-point): 2.4 min on 32 vCPUs (AMD EPYC).", "Our DFT code, r²SCAN DFPT Γ-point phonons, permittivity and Born charges with their ground state (32 atoms, 45 k-points, further k-points of its own for the field's response): 11 s on one H100 GPU.", "Our DFT code, r²SCAN DFPT Γ-point phonons with their ground state (32 atoms, 120 k-points): 6.2 min on 16 vCPUs (AMD EPYC).", "pydefect, finite-size charge corrections, 17 runs: 2 to 4 s each on 4 vCPUs, summing to 47 s.", "Its runs, timed or not, include those on the perfect crystal, and the semilocal search for the defect's structures."]}}